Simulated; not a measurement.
{"formula": "Rb2PrNpO6", "space_group": "Fm-3m", "property": "refractive index and optical absorption", "method": {"name": "r²SCAN by independent particles, moved to HSE06's gap, without excitons, local fields, phonons or spin–orbit coupling", "program": "our DFT code", "known_error": "We have no test with 4f electrons held in the core, and in our tests on 54 other crystals with direct gaps over 1.2 eV, it missed the refractive index measured below the gap by 3% on average."}, "notes": ["The onsets share the error of HSE06's gap. In our three tests on gaps that end in an empty f level, HSE06 without spin–orbit coupling lay 0 to 1.1 eV above the measured optical gap.", "Coordinates of k are in the reciprocal axes of the conventional cell.", "The remaining notes are on the crystal's structure and ground state.", "Pr is calculated as trivalent, with its 4f electrons held in the core, so their moment and levels are left out. Its PAW file is pslibrary's, regenerated with an added f projector that was set by agreement with VASP.", "With spin–orbit coupling a gap in r²SCAN is usually too narrow, so it needn't be nearer the real one than the gap without.", "The ground state's values with spin–orbit coupling are our DFT code's without it, plus the changes that VASP finds in r²SCAN, since our DFT code can't add it with our PAW files that hold 4f electrons in the core."], "caution": "Some of these results are doubtful; see the notes after them.", "values": {"refractive_index_at_long_wavelengths": 2.01, "electronic_permittivity": 4.06, "refractive_index_at_589_nm": 2.08, "abbe_number": 19, "onset_of_direct_absorption_at_1_per_μm_eV": 4.01, "onset_above_band_gap_eV": 0.84, "onset_of_direct_absorption_at_10_per_μm_eV": 4.09, "direct_absorption_at_589_nm_per_μm": 0, "efficiency_of_an_ideal_solar_cell_0.5_μm_thick_by_direct_absorption_percent": 0.3}, "structure": {"cell": {"a": 8.816}, "sites": [["Rb", "8c", 0.25, 0.25, 0.25], ["Pr", "4a", 0, 0, 0], ["Np", "4b", 0.5, 0.5, 0.5], ["O", "24e", 0.2709, 0, 0]], "relaxed_in": "r²SCAN", "starting_structure": "a calculated one from the Alexandria database"}, "ground_state": {"method": "r²SCAN", "program": "our DFT code", "energy_above_hull_meV_per_atom": 20, "magnetic_order_without_4f_moments": "none"}, "notes_on_the_results": {"notes": ["Every transition is moved up by 1.71 eV, which makes the least direct gap 3.17 eV, as in HSE06. That is also its band gap.", "The transition across r²SCAN's least direct gap, at a point near k = (0.33, 0.33, 0), is forbidden or nearly so: its Kane energy 2|p|²/m is under 0.01 eV. No transition at that point up to 3.0 eV higher has a mean Kane energy of 1 eV.", "Direct absorption that is under 1 per μm, but can still matter in a thick piece, begins at the least direct gap of 3.17 eV.", "Up to 10 eV, the mean ε₂, smoothed by 0.1 eV, has peaks of 6.4 at 4.4 eV, 5.5 at 5.9 eV, 5.5 at 7.1 eV and 4.2 at 8.4 eV.", "Sunlight (AM1.5G) offers 1.2 mA/cm² above the band gap of 3.17 eV, of which a film 500 nm thick on a mirror, with no reflection at its front, absorbs 0.1. With only the radiative loss of a perfect absorber with that gap, a film's efficiency would be 0.3%. That is as uncertain as the absorption near the edge.", "The shift exceeds the gap that it corrects, so the strength of the absorption near the edge is uncertain. With an empty 5f shell, the real absorption can begin far under HSE06's gap. UO₃'s begins about 1 eV under it (Wei et al., Chem. Sci. 16, 6744, 2025), and uranyl salts absorb from 2.5 eV (Skrodzki et al., Sci. Rep. 8, 11629, 2018), though our HSE06 gives UO₂F₂ a gap of 5.0 eV. If p, d or f levels of Np form a band edge, spin–orbit coupling mixes them, which can brighten a weak or forbidden transition, though not one that parity forbids. The 4f electrons of Pr are held in the core, so every transition from or to them is missing, and the real crystal can absorb light below these onsets. r²SCAN misplaces the f levels of Np, so the transitions from or to them are unreliable.", "Spin–orbit coupling, which is left out, narrows the least direct gap by an estimated 0.42 eV, and may move the onsets by as much. A solar cell's efficiency could be far from this one.", "The remaining notes are on the crystal's structure and ground state.", "Pr's filled 4f level can really lie above the anions' bands, and narrow the gap greatly. Pr is really tetravalent in oxides such as PrO₂, but is held trivalent here. By this crystal's formula, its anions need more than three electrons from each Pr, so it may really hold Pr⁴⁺, with another gap, a smaller volume and a lower energy.", "The ground state's band edges weren't searched for again with spin–orbit coupling, so its gap with that may be too wide."]}, "run_times": {"this_property": ["Our DFT code, HSE06 single point with band energies (10 atoms, 5×5×5 k-mesh, bands at 4 k-points): 99 s on 16 vCPUs (Intel Xeon).", "Our DFT code, r²SCAN single point with independent-particle optics, 2 runs (10 atoms, 5×5×5 k-mesh): 9 s (1 k-point for the optics, 32 empty bands) and 40 s (52 empty bands, k·p interpolation between the k-points) on 4 vCPUs (Intel Xeon).", "Together these used 30 vCPU-minutes."]}}